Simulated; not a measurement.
{"material": "amorphous Ta₂O₅ on SiGe₃", "family": "amorphous insulators on silicon, germanium and other cubic channels", "design": {"channel": "SiGe3", "host": "Ta", "guest": null, "share": 0.2, "nitrogen": 0}, "what": "one periodic stack of amorphous Ta₂O₅ and SiGe₃(001), with two interfaces", "formula": "Ta34Ge64O101Si24", "method": "A stack is periodic, with two abrupt interfaces on SiGe₃(001), and has no native oxide, interlayer, hydrogen or fixed charge. The insulator has just enough extra anions to take the electrons of the faces' cut bonds. The channel is an unstrained, ordered cell of eight atoms, and not a random alloy. The insulator was melted and quenched between the faces by the learned potential PET-MAD, with every mass set to 25 u, under restraints that keep the channel whole, its back bonds free of anions, the anions apart and the film unpolarised. Then r²SCAN relaxed it for up to about eight steps at one k-point, with the channel's inner planes held, and lined up the two sides by the potentials at their atoms. The insulator's edges are medians over 6 cells of the glass alone, which PET-MAD quenched and r²SCAN relaxed. They are from PBE0 with 1/ε∞ of exact exchange, in one snapshot of PET-MAD's zero-point and 300 K vibrations. The channel's edges are HSE06's at r²SCAN's lattice, with the valence edge raised as spin–orbit coupling raises r²SCAN's. The code is our DFT code, but for the channel's lattice and spin–orbit shift and the glass's ε∞, which are VASP's.", "check_against_measurements": {"summary": "This method failed its check, against internal photoemission from one group on 12 channels and photoemission from seven groups on silicon. Between channels, a change in the insulator's conduction edge over the channel's valence edge was 0.68 eV off (root mean square), where 0.5 was allowed and predicting no change gives 0.70. A change of insulator was 0.69 eV off for electrons, against 0.64, and 0.87 for holes, against 0.92. Without silica, both were about twice as far off as predicting no change. Against internal photoemission, the conduction edges of insulators other than silica lay 0.5 eV too low on silicon, on average, and 0.5 eV too high on germanium. Barriers for holes were 0.7 eV too high on average, and Al₂O₃'s and HfO₂'s on silicon 0.9 to 2.3 eV too high. Nine of the alloy channels weren't compared, SiGe among them. The channel's gap, which the barrier for electrons subtracts, is unchecked, as are the density, the permittivity and the bonds.", "properties": {}}, "caveats": ["The potential feels no long-range field, and it sets where the ions near the interface end up, and so the interface's dipole. Melting eight pairs again in r²SCAN moved their mean barriers by up to 0.7 eV, and the standard errors leave that out.", "A stack has a gap if r²SCAN gives it over 0.3 eV at its one k-point. The others are averaged in, and the mean is unsound if they are the majority.", "By our own rule, a cell is partly crystallised if its cations' strongest Bragg peak is over half a perfect crystal's. Glassy ones have 0.15 to 0.4 of it, and some lie between.", "The hybrid's gaps of these glasses can miss those of real films by about 2 eV either way. Silica's is 9.9 eV against a measured 8.9 (Afanas'ev and Stesmans, 2000)."], "this_stack": {"electron_barrier_ev": 1.295, "hole_barrier_ev": 3.567, "r2scan_gap_at_one_k_point_ev": 1.192}, "mean_of_all_stacks": {"electron_barrier_ev": 1.338, "hole_barrier_ev": 3.524, "percent_with_a_gap": 100.0}, "partly_crystallised": false, "strongest_bragg_peak_of_the_cations": 0.275, "mean_atom_of_the_channel_faces": {"bonds_to_insulator_anions": 2.0, "bonds_to_insulator_cations": 0.0, "bonds_along_the_face": 0.0, "share_with_under_four_bonds": 0.0}, "largest_force_left_ev_angstrom": 0.097, "quench_ps": 14.1, "structure_from_learned_potential": {"lattice_angstrom": [[11.229, 0.0, 0.0], [0.0, 11.229, 0.0], [0.0, 0.0, 32.54]], "sites_fractional": [["Ge", 0.9702, 0.9816, 0.4352], ["Ge", 0.2418, 0.2538, 0.4291], ["Ge", 0.0154, 0.5086, 0.4287], ["Ge", 0.2496, 0.7582, 0.4254], ["Ge", 0.5237, 0.0245, 0.4347], ["Ge", 0.7305, 0.2492, 0.4335], ["Ge", 0.4924, 0.4974, 0.4254], ["Ge", 0.7621, 0.7598, 0.4386], ["Ge", 0.3765, 0.1223, 0.39], ["Ge", 0.3697, 0.6264, 0.3838], ["Ge", 0.8686, 0.1274, 0.3913], ["Ge", 0.8733, 0.6312, 0.3897], ["Si", 0.1365, 0.387, 0.3848], ["Si", 0.1184, 0.8876, 0.3887], ["Si", 0.6287, 0.3795, 0.386], ["Si", 0.6281, 0.8769, 0.3926], ["Si", 0.2483, 0.0016, 0.3467], ["Si", 0.2525, 0.5029, 0.3422], ["Si", 0.7486, 0.999, 0.3476], ["Si", 0.7528, 0.5025, 0.3461], ["Ge", 0.0017, 0.2524, 0.3478], ["Ge", 0.0008, 0.7556, 0.3464], ["Ge", 0.5008, 0.2512, 0.3462], ["Ge", 0.5053, 0.7553, 0.3469], ["Ge", 0.1264, 0.1236, 0.302], ["Ge", 0.3736, 0.3764, 0.302], ["Ge", 0.1264, 0.6236, 0.302], ["Ge", 0.3736, 0.8764, 0.302], ["Ge", 0.6264, 0.1236, 0.302], ["Ge", 0.8736, 0.3764, 0.302], ["Ge", 0.6264, 0.6236, 0.302], ["Ge", 0.8736, 0.8764, 0.302], ["Ge", 0.0014, 0.9986, 0.2579], ["Ge", 0.2486, 0.2514, 0.2579], ["Ge", 0.0014, 0.4986, 0.2579], ["Ge", 0.2486, 0.7514, 0.2579], ["Ge", 0.5014, 0.9986, 0.2579], ["Ge", 0.7486, 0.2514, 0.2579], ["Ge", 0.5014, 0.4986, 0.2579], ["Ge", 0.7486, 0.7514, 0.2579], ["Ge", 0.3736, 0.1236, 0.2147], ["Ge", 0.3736, 0.6236, 0.2147], ["Ge", 0.8736, 0.1236, 0.2147], ["Ge", 0.8736, 0.6236, 0.2147], ["Si", 0.1264, 0.3764, 0.2147], ["Si", 0.1264, 0.8764, 0.2147], ["Si", 0.6264, 0.3764, 0.2147], ["Si", 0.6264, 0.8764, 0.2147], ["Si", 0.2486, 0.9986, 0.1725], ["Si", 0.2486, 0.4986, 0.1725], ["Si", 0.7486, 0.9986, 0.1725], ["Si", 0.7486, 0.4986, 0.1725], ["Ge", 0.0014, 0.2514, 0.1725], ["Ge", 0.0014, 0.7514, 0.1725], ["Ge", 0.5014, 0.2514, 0.1725], ["Ge", 0.5014, 0.7514, 0.1725], ["Ge", 0.1264, 0.1236, 0.1294], ["Ge", 0.3736, 0.3764, 0.1294], ["Ge", 0.1264, 0.6236, 0.1294], ["Ge", 0.3736, 0.8764, 0.1294], ["Ge", 0.6264, 0.1236, 0.1294], ["Ge", 0.8736, 0.3764, 0.1294], ["Ge", 0.6264, 0.6236, 0.1294], ["Ge", 0.8736, 0.8764, 0.1294], ["Ge", 0.9978, 0.0014, 0.0849], ["Ge", 0.2485, 0.2528, 0.0839], ["Ge", 0.0038, 0.4954, 0.0842], ["Ge", 0.2499, 0.7492, 0.0824], ["Ge", 0.5012, 0.9972, 0.0842], ["Ge", 0.7566, 0.2493, 0.0851], ["Ge", 0.4959, 0.5049, 0.0869], ["Ge", 0.756, 0.7505, 0.0855], ["Ge", 0.37, 0.1214, 0.0412], ["Ge", 0.3796, 0.6219, 0.0378], ["Ge", 0.881, 0.1263, 0.0379], ["Ge", 0.8797, 0.622, 0.0422], ["Si", 0.132, 0.3822, 0.039], ["Si", 0.1202, 0.8784, 0.0426], ["Si", 0.6304, 0.386, 0.0499], ["Si", 0.6424, 0.8825, 0.0432], ["Si", 0.2292, 0.0077, 0.0005], ["Si", 0.2565, 0.4963, 0.9932], ["Si", 0.7245, 0.0329, 0.9984], ["Si", 0.7304, 0.5164, 0.0059], ["Ge", 0.0361, 0.2293, 0.9945], ["Ge", 0.9852, 0.7652, 0.9969], ["Ge", 0.5209, 0.2501, 0.0086], ["Ge", 0.5438, 0.7364, 0.0018], ["O", 0.6269, 0.8973, 0.6172], ["O", 0.2445, 0.2739, 0.4853], ["O", 0.8574, 0.6009, 0.92], ["O", 0.0441, 0.7502, 0.9449], ["O", 0.2208, 0.0339, 0.6287], ["O", 0.9013, 0.3951, 0.438], ["Ta", 0.4951, 0.0906, 0.8438], ["O", 0.7478, 0.0439, 0.7172], ["O", 0.1764, 0.8735, 0.8908], ["O", 0.1323, 0.8513, 0.8088], ["O", 0.9566, 0.4026, 0.8831], ["O", 0.5413, 0.8188, 0.9552], ["O", 0.6212, 0.1423, 0.4459], ["O", 0.4255, 0.9454, 0.6674], ["O", 0.237, 0.5001, 0.5262], ["O", 0.733, 0.7111, 0.4919], ["O", 0.4334, 0.4113, 0.6943], ["O", 0.9102, 0.1763, 0.8651], ["O", 0.1379, 0.6328, 0.5826], ["Ta", 0.9767, 0.6064, 0.7207], ["O", 0.4802, 0.5043, 0.5285], ["Ta", 0.3557, 0.3918, 0.5155], ["O", 0.6383, 0.6127, 0.9859], ["O", 0.0866, 0.6509, 0.7615], ["O", 0.0325, 0.5062, 0.4842], ["O", 0.8053, 0.849, 0.7538], ["O", 0.9704, 0.7604, 0.8666], ["O", 0.7495, 0.458, 0.7969], ["O", 0.7042, 0.7743, 0.8955], ["O", 0.5664, 0.6014, 0.4572], ["Ta", 0.0505, 0.2542, 0.8834], ["O", 0.058, 0.5698, 0.6709], ["Ta", 0.173, 0.6486, 0.6372], ["O", 0.2658, 0.3127, 0.7381], ["Ta", 0.029, 0.0893, 0.77], ["Ta", 0.7889, 0.1022, 0.8971], ["O", 0.7981, 0.4328, 0.9729], ["Ta", 0.8322, 0.6816, 0.5466], ["O", 0.2711, 0.1065, 0.7036], ["O", 0.495, 0.4804, 0.8122], ["Ta", 0.5675, 0.6449, 0.5153], ["Ta", 0.8984, 0.3887, 0.498], ["O", 0.3295, 0.6971, 0.8112], ["O", 0.7365, 0.8053, 0.6765], ["Ta", 0.2198, 0.7533, 0.772], ["O", 0.1607, 0.1566, 0.5587], ["Ta", 0.6507, 0.1439, 0.7469], ["O", 0.5105, 0.1787, 0.7135], ["Ta", 0.635, 0.5427, 0.8298], ["O", 0.1142, 0.1601, 0.4396], ["O", 0.232, 0.0169, 0.4975], ["O", 0.4104, 0.3981, 0.4579], ["Ta", 0.8736, 0.9092, 0.7038], ["O", 0.3521, 0.2294, 0.638], ["O", 0.3703, 0.1296, 0.9416], ["O", 0.35, 0.843, 0.4541], ["Ta", 0.4278, 0.5776, 0.6978], ["O", 0.0092, 0.0058, 0.7206], ["O", 0.6643, 0.0811, 0.8627], ["O", 0.4853, 0.996, 0.4862], ["O", 0.3355, 0.0406, 0.863], ["O", 0.6215, 0.1288, 0.0065], ["Ta", 0.8215, 0.3456, 0.7607], ["O", 0.3113, 0.5707, 0.6485], ["Ta", 0.0369, 0.9116, 0.8562], ["O", 0.8574, 0.695, 0.6059], ["Ta", 0.2543, 0.2806, 0.7945], ["Ta", 0.6864, 0.7268, 0.7475], ["O", 0.3706, 0.2749, 0.5561], ["O", 0.512, 0.9189, 0.8663], ["O", 0.762, 0.2634, 0.9158], ["Ta", 0.3583, 0.909, 0.5105], ["O", 0.184, 0.1194, 0.7823], ["O", 0.3667, 0.7418, 0.9138], ["Ta", 0.2048, 0.7145, 0.9177], ["O", 0.3749, 0.0075, 0.5627], ["O", 0.6718, 0.6911, 0.8037], ["O", 0.9916, 0.03, 0.4873], ["O", 0.3785, 0.4412, 0.8889], ["Ta", 0.8625, 0.7657, 0.9146], ["O", 0.8486, 0.5077, 0.5357], ["Ta", 0.5613, 0.8422, 0.6688], ["O", 0.7561, 0.3028, 0.485], ["O", 0.7432, 0.2127, 0.7896], ["O", 0.6918, 0.4755, 0.8796], ["O", 0.1395, 0.1095, 0.9807], ["O", 0.4745, 0.7742, 0.5251], ["O", 0.5212, 0.3102, 0.9582], ["O", 0.2031, 0.608, 0.8752], ["O", 0.9699, 0.7739, 0.7001], ["Ta", 0.3903, 0.2959, 0.9219], ["O", 0.2394, 0.7796, 0.5262], ["Ta", 0.113, 0.1392, 0.4999], ["O", 0.3927, 0.2117, 0.81], ["O", 0.7476, 0.0322, 0.9496], ["Ta", 0.3706, 0.2488, 0.6949], ["O", 0.9981, 0.2694, 0.516], ["O", 0.6654, 0.6416, 0.5616], ["O", 0.8867, 0.9532, 0.6442], ["Ta", 0.2643, 0.9564, 0.6784], ["O", 0.2473, 0.873, 0.7323], ["O", 0.5585, 0.0658, 0.7887], ["O", 0.002, 0.2656, 0.9434], ["O", 0.4962, 0.697, 0.6585], ["O", 0.8516, 0.8203, 0.9714], ["O", 0.3041, 0.3847, 0.9673], ["Ta", 0.2487, 0.0499, 0.9109], ["Ta", 0.5317, 0.7868, 0.8979], ["O", 0.9464, 0.4478, 0.7384], ["O", 0.2695, 0.448, 0.8106], ["Ta", 0.352, 0.5498, 0.8449], ["Ta", 0.2993, 0.1353, 0.5882], ["O", 0.211, 0.6051, 0.9645], ["O", 0.8783, 0.86, 0.4493], ["O", 0.1675, 0.6645, 0.4592], ["O", 0.4896, 0.2238, 0.8793], ["O", 0.9601, 0.0042, 0.8123], ["O", 0.1978, 0.8053, 0.6531], ["O", 0.8903, 0.9492, 0.8921], ["O", 0.9559, 0.2327, 0.7623], ["O", 0.0913, 0.0707, 0.8842], ["O", 0.2628, 0.9337, 0.9589], ["O", 0.568, 0.6056, 0.729], ["Ta", 0.7904, 0.8507, 0.6136], ["Ta", 0.143, 0.6477, 0.5186], ["O", 0.7184, 0.3012, 0.7201], ["O", 0.2216, 0.2357, 0.903], ["O", 0.1153, 0.2862, 0.8312], ["O", 0.8094, 0.6245, 0.7283], ["O", 0.9865, 0.7088, 0.5242], ["O", 0.5159, 0.6417, 0.8649], ["Ta", 0.8178, 0.4252, 0.914], ["O", 0.3131, 0.64, 0.7312], ["O", 0.8048, 0.8579, 0.5569], ["O", 0.5695, 0.8429, 0.7275]]}, "structure_after_r2scan": {"lattice_angstrom": [[11.229, 0.0, 0.0], [0.0, 11.229, 0.0], [0.0, 0.0, 32.54]], "sites_fractional": [["Ge", 0.9669, 0.9755, 0.4325], ["Ge", 0.2387, 0.2476, 0.4273], ["Ge", 0.0103, 0.5022, 0.4267], ["Ge", 0.2432, 0.75, 0.4223], ["Ge", 0.5209, 0.0205, 0.4328], ["Ge", 0.7249, 0.2429, 0.4319], ["Ge", 0.4891, 0.4918, 0.4237], ["Ge", 0.76, 0.7562, 0.4362], ["Ge", 0.3745, 0.1202, 0.3893], ["Ge", 0.3685, 0.6221, 0.3825], ["Ge", 0.8664, 0.125, 0.3909], ["Ge", 0.8719, 0.6272, 0.389], ["Si", 0.1358, 0.3845, 0.3845], ["Si", 0.1169, 0.8845, 0.3878], ["Si", 0.6277, 0.377, 0.3857], ["Si", 0.6261, 0.8743, 0.3921], ["Si", 0.247, 0.0, 0.3458], ["Si", 0.2503, 0.5002, 0.3412], ["Si", 0.7472, 0.9973, 0.3467], ["Si", 0.7512, 0.5, 0.3453], ["Ge", 0.0001, 0.2505, 0.3473], ["Ge", 0.9991, 0.7535, 0.3455], ["Ge", 0.4996, 0.2498, 0.3455], ["Ge", 0.5043, 0.7537, 0.346], ["Ge", 0.1264, 0.1236, 0.302], ["Ge", 0.3736, 0.3764, 0.302], ["Ge", 0.1264, 0.6236, 0.302], ["Ge", 0.3736, 0.8764, 0.302], ["Ge", 0.6264, 0.1236, 0.302], ["Ge", 0.8736, 0.3764, 0.302], ["Ge", 0.6264, 0.6236, 0.302], ["Ge", 0.8736, 0.8764, 0.302], ["Ge", 0.0014, 0.9986, 0.2579], ["Ge", 0.2486, 0.2514, 0.2579], ["Ge", 0.0014, 0.4986, 0.2579], ["Ge", 0.2486, 0.7514, 0.2579], ["Ge", 0.5014, 0.9986, 0.2579], ["Ge", 0.7486, 0.2514, 0.2579], ["Ge", 0.5014, 0.4986, 0.2579], ["Ge", 0.7486, 0.7514, 0.2579], ["Ge", 0.3736, 0.1236, 0.2147], ["Ge", 0.3736, 0.6236, 0.2147], ["Ge", 0.8736, 0.1236, 0.2147], ["Ge", 0.8736, 0.6236, 0.2147], ["Si", 0.1264, 0.3764, 0.2147], ["Si", 0.1264, 0.8764, 0.2147], ["Si", 0.6264, 0.3764, 0.2147], ["Si", 0.6264, 0.8764, 0.2147], ["Si", 0.2486, 0.9986, 0.1725], ["Si", 0.2486, 0.4986, 0.1725], ["Si", 0.7486, 0.9986, 0.1725], ["Si", 0.7486, 0.4986, 0.1725], ["Ge", 0.0014, 0.2514, 0.1725], ["Ge", 0.0014, 0.7514, 0.1725], ["Ge", 0.5014, 0.2514, 0.1725], ["Ge", 0.5014, 0.7514, 0.1725], ["Ge", 0.1264, 0.1236, 0.1294], ["Ge", 0.3736, 0.3764, 0.1294], ["Ge", 0.1264, 0.6236, 0.1294], ["Ge", 0.3736, 0.8764, 0.1294], ["Ge", 0.6264, 0.1236, 0.1294], ["Ge", 0.8736, 0.3764, 0.1294], ["Ge", 0.6264, 0.6236, 0.1294], ["Ge", 0.8736, 0.8764, 0.1294], ["Ge", 0.9985, 0.9995, 0.0854], ["Ge", 0.2498, 0.2495, 0.0841], ["Ge", 0.005, 0.4931, 0.0848], ["Ge", 0.2511, 0.7451, 0.0826], ["Ge", 0.5027, 0.9954, 0.0841], ["Ge", 0.7567, 0.2472, 0.0857], ["Ge", 0.4968, 0.503, 0.0868], ["Ge", 0.758, 0.7481, 0.0853], ["Ge", 0.3693, 0.1171, 0.0403], ["Ge", 0.3784, 0.6165, 0.0365], ["Ge", 0.8798, 0.1232, 0.0385], ["Ge", 0.8793, 0.6151, 0.0417], ["Si", 0.1305, 0.3772, 0.0393], ["Si", 0.1182, 0.8725, 0.0432], ["Si", 0.6286, 0.3803, 0.0498], ["Si", 0.642, 0.8775, 0.0426], ["Si", 0.2238, 0.0035, 0.0018], ["Si", 0.2553, 0.486, 0.9937], ["Si", 0.7259, 0.0287, 0.9995], ["Si", 0.7298, 0.508, 0.006], ["Ge", 0.0326, 0.226, 0.9959], ["Ge", 0.984, 0.759, 0.9973], ["Ge", 0.5212, 0.2445, 0.0081], ["Ge", 0.545, 0.7284, 0.0023], ["O", 0.6097, 0.8795, 0.6136], ["O", 0.2447, 0.2624, 0.4833], ["O", 0.8598, 0.5876, 0.9207], ["O", 0.0433, 0.7427, 0.9454], ["O", 0.2079, 0.0162, 0.6241], ["O", 0.8958, 0.3893, 0.4366], ["Ta", 0.4904, 0.0764, 0.8444], ["O", 0.7293, 0.0254, 0.7149], ["O", 0.1752, 0.8604, 0.8899], ["O", 0.1224, 0.8303, 0.8074], ["O", 0.9512, 0.3877, 0.882], ["O", 0.5421, 0.8046, 0.954], ["O", 0.6132, 0.1405, 0.4457], ["O", 0.4033, 0.9222, 0.6636], ["O", 0.2374, 0.4928, 0.5217], ["O", 0.7292, 0.7052, 0.4895], ["O", 0.4088, 0.3898, 0.6896], ["O", 0.9066, 0.1607, 0.8652], ["O", 0.1179, 0.6139, 0.5773], ["Ta", 0.9582, 0.5849, 0.7166], ["O", 0.4814, 0.4919, 0.5269], ["Ta", 0.3548, 0.382, 0.5135], ["O", 0.6386, 0.605, 0.9859], ["O", 0.0677, 0.6326, 0.7575], ["O", 0.0269, 0.4999, 0.4822], ["O", 0.7824, 0.8275, 0.7503], ["O", 0.9715, 0.7444, 0.8677], ["O", 0.741, 0.4383, 0.7969], ["O", 0.7013, 0.753, 0.8937], ["O", 0.5623, 0.5962, 0.4558], ["Ta", 0.0459, 0.2398, 0.8844], ["O", 0.0351, 0.5504, 0.6661], ["Ta", 0.1489, 0.6301, 0.6322], ["O", 0.2518, 0.2901, 0.7372], ["Ta", 0.0183, 0.0712, 0.7692], ["Ta", 0.7849, 0.0902, 0.8972], ["O", 0.7933, 0.4215, 0.9725], ["Ta", 0.8295, 0.6757, 0.5429], ["O", 0.2487, 0.0854, 0.7001], ["O", 0.4899, 0.4591, 0.8123], ["Ta", 0.562, 0.6366, 0.5137], ["Ta", 0.8934, 0.3809, 0.4964], ["O", 0.3176, 0.6738, 0.8059], ["O", 0.7167, 0.7853, 0.6731], ["Ta", 0.2024, 0.7327, 0.7686], ["O", 0.1537, 0.1448, 0.5564], ["Ta", 0.6371, 0.1256, 0.7458], ["O", 0.493, 0.1591, 0.7135], ["Ta", 0.627, 0.5276, 0.8293], ["O", 0.1096, 0.1556, 0.4373], ["O", 0.2268, 0.0072, 0.4944], ["O", 0.4075, 0.391, 0.4561], ["Ta", 0.8545, 0.89, 0.7017], ["O", 0.342, 0.2061, 0.6363], ["O", 0.3692, 0.1187, 0.9409], ["O", 0.3451, 0.8313, 0.4518], ["Ta", 0.4054, 0.5559, 0.6919], ["O", 0.9878, 0.9865, 0.7202], ["O", 0.6598, 0.067, 0.8628], ["O", 0.4804, 0.9853, 0.4837], ["O", 0.3318, 0.0268, 0.8632], ["O", 0.6207, 0.1235, 0.0038], ["Ta", 0.8093, 0.3261, 0.7603], ["O", 0.2882, 0.5535, 0.6431], ["Ta", 0.0334, 0.8963, 0.8563], ["O", 0.853, 0.6864, 0.6025], ["Ta", 0.2458, 0.2606, 0.7939], ["Ta", 0.6652, 0.7035, 0.7417], ["O", 0.3644, 0.2634, 0.5545], ["O", 0.5086, 0.9045, 0.8673], ["O", 0.756, 0.2518, 0.914], ["Ta", 0.3522, 0.8985, 0.507], ["O", 0.1741, 0.0993, 0.7815], ["O", 0.3621, 0.7295, 0.9151], ["Ta", 0.2009, 0.7006, 0.9172], ["O", 0.3694, 0.9952, 0.5601], ["O", 0.6529, 0.6697, 0.7982], ["O", 0.9862, 0.025, 0.4847], ["O", 0.3692, 0.4252, 0.8869], ["Ta", 0.8591, 0.7523, 0.9147], ["O", 0.8447, 0.5031, 0.5335], ["Ta", 0.5403, 0.8208, 0.6637], ["O", 0.7519, 0.2961, 0.4835], ["O", 0.7367, 0.1884, 0.788], ["O", 0.6897, 0.4689, 0.8799], ["O", 0.1356, 0.1061, 0.9823], ["O", 0.4652, 0.763, 0.5234], ["O", 0.5198, 0.3019, 0.9569], ["O", 0.201, 0.5957, 0.8739], ["O", 0.9494, 0.7545, 0.6975], ["Ta", 0.3867, 0.2854, 0.9221], ["O", 0.2309, 0.7687, 0.5225], ["Ta", 0.1084, 0.1317, 0.4972], ["O", 0.3857, 0.1948, 0.8091], ["O", 0.7551, 0.0227, 0.9507], ["Ta", 0.3533, 0.2249, 0.6935], ["O", 0.9953, 0.2626, 0.5135], ["O", 0.6618, 0.64, 0.5595], ["O", 0.8663, 0.9395, 0.6428], ["Ta", 0.242, 0.9364, 0.6734], ["O", 0.2276, 0.8498, 0.7283], ["O", 0.5488, 0.048, 0.7887], ["O", 0.9966, 0.2566, 0.9438], ["O", 0.4775, 0.6754, 0.6525], ["O", 0.8484, 0.8069, 0.9711], ["O", 0.3035, 0.3754, 0.967], ["Ta", 0.2454, 0.038, 0.9114], ["Ta", 0.5286, 0.7703, 0.8975], ["O", 0.9305, 0.4264, 0.7345], ["O", 0.2622, 0.4295, 0.8088], ["Ta", 0.3442, 0.5334, 0.8424], ["Ta", 0.2929, 0.1223, 0.585], ["O", 0.2056, 0.5909, 0.9636], ["O", 0.8788, 0.852, 0.4472], ["O", 0.1589, 0.654, 0.4549], ["O", 0.4851, 0.2114, 0.8782], ["O", 0.9535, 0.9871, 0.8122], ["O", 0.1716, 0.7868, 0.6485], ["O", 0.8869, 0.9327, 0.8915], ["O", 0.9488, 0.2172, 0.7631], ["O", 0.0875, 0.0566, 0.8846], ["O", 0.2555, 0.9282, 0.96], ["O", 0.5477, 0.5834, 0.7225], ["Ta", 0.7749, 0.8372, 0.6105], ["Ta", 0.1354, 0.6373, 0.5145], ["O", 0.7012, 0.2844, 0.7207], ["O", 0.2161, 0.2218, 0.9044], ["O", 0.111, 0.268, 0.8318], ["O", 0.79, 0.6017, 0.7236], ["O", 0.9803, 0.7063, 0.5191], ["O", 0.5046, 0.6271, 0.863], ["Ta", 0.8146, 0.4139, 0.9139], ["O", 0.2939, 0.6169, 0.7264], ["O", 0.798, 0.8527, 0.5548], ["O", 0.5483, 0.8204, 0.7226]]}, "definitions": "The barrier for holes is the channel's valence edge less the insulator's, and that for electrons is the insulator's conduction edge less the channel's. By our own rule, the glass's valence edge passes over one filled level for every 20 anions, which in oxides usually puts it 0.2 to 0.7 eV under the highest, and with nitrogen can put it further. Its conduction edge passes over up to as many empty levels that are spread over fewer than ten atoms.", "run_times": ["r²SCAN and HSE06 on the channel's crystal in our DFT code (8 atoms): 227 s on 16 vCPUs (AMD EPYC).", "melt, quench and vibrations of the glass with PET-MAD, 6 runs (98 atoms): 900 to 1,981 s each on 4 vCPUs (AMD EPYC, Intel Xeon).", "r²SCAN relaxation of the glass in our DFT code, 6 runs (98 atoms): 135 to 507 s each on 16 vCPUs (AMD EPYC, Intel Xeon).", "levels of the glass in our DFT code, once with HSE06 and twice with dielectric-dependent PBE0, 6 runs (98 atoms): 205 to 414 s each on 16 vCPUs (AMD EPYC).", "melt and quench of the insulator on the channel with PET-MAD, 10 runs (223 atoms): 582 to 1,497 s each on 16 vCPUs (AMD EPYC, Intel Xeon).", "r²SCAN relaxation of the stack in our DFT code, 10 runs (223 atoms): 195 to 1,107 s each on 16 vCPUs (AMD EPYC, Intel Xeon)."]}